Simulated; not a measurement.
{"formula": "La2Ni4RhSb3", "space_group": "P-4m2", "property": "band gap", "method": {"name": "HSE06, without phonons or spin–orbit coupling", "program": "dft", "known_error": "In our tests HSE06 closed several narrow gaps, of up to 0.3 eV, and an optical one of 0.75 eV. A zero can also be false where the real crystal has a lower symmetry."}, "values": {"band_gap_eV": 0.0, "band_gap_with_spin_orbit_eV": null}, "structure": {"cell": {"a": 4.32, "c": 10.305}, "sites": [["La", "2g", 0, 0.5, 0.254], ["Ni", "1a", 0, 0, 0], ["Ni", "1b", 0.5, 0.5, 0], ["Ni", "2g", 0, 0.5, 0.6288], ["Rh", "1c", 0.5, 0.5, 0.5], ["Sb", "1d", 0, 0, 0.5], ["Sb", "2g", 0, 0.5, 0.8726]], "relaxed_in": "r²SCAN", "starting_structure": "a calculated one from the Alexandria database"}, "ground_state": {"method": "r²SCAN", "program": "dft", "energy_above_hull_meV_per_atom": 80, "band_gap_eV": 0.0, "band_gap_with_spin_orbit_eV": 0.0, "magnetic_order": "none"}, "notes_on_the_results": {"notes": ["HSE06 with spin–orbit coupling wasn't run, since so plain a metal would have no gap with it either."]}, "run_times": {"this_property": ["HSE06 single point with band energies (10 atoms, 147 k-points, bands at 15 k-points): 70 s on 16 vCPUs (AMD EPYC)."]}}